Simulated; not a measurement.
{"formula": "BaSnS2", "space_group": "P2_1/c", "property": "relaxed structure and ground state", "method": {"name": "AM05", "program": "VASP 6.6.1", "in_general": "The crystal is relaxed with density functional theory in VASP, a plane-wave PAW code, using AM05, a GGA functional, with spin. DFT starts from a learned potential's guess (PET-MAD or PET-OMat) where that lies near the starting structure, and from the starting structure too where the guess goes far. A few collinear magnetic orders are tried wherever a moment survives, and the relaxation keeps the starting symmetry unless such an order lowers it. All this is at 0 K, for perfectly ordered crystals, without zero-point energy, spin–orbit coupling, a Hubbard U or long-range dispersion forces. VASP gives the energies, forces and stresses, and our own optimiser moves the atoms and the cell, with the stress corrected for the finite cutoff."}, "structure": {"cell": {"a": 6.077, "b": 12.242, "c": 6.25, "beta": 95.93}, "sites": [["Ba", "4e", 0.0529, 0.1218, 0.259], ["Sn", "4e", 0.4671, 0.632, 0.7079], ["S", "4e", 0.1122, 0.1241, 0.7639], ["S", "4e", 0.4382, 0.661, 0.1181]], "relaxed_in": "AM05", "starting_structure": "a measured one from the Crystallography Open Database", "before_relaxation": {"space_group": "P2_1/c", "cell": {"a": 6.085, "b": 12.14, "c": 6.236, "beta": 97.06}, "sites": [["Ba", "4e", 0.0567, 0.1204, 0.2589], ["Sn", "4e", 0.4588, 0.6307, 0.6982], ["S", "4e", 0.1249, 0.1239, 0.7668], ["S", "4e", 0.4301, 0.6619, 0.1084]]}}, "values": {"volume_Å3_per_atom": 28.91, "density_g_per_cm3": 4.6, "band_gap_eV": 1.61, "least_direct_gap_eV": 1.74, "magnetic_order": "none"}, "measured": ["Measured at an unlisted temperature: a = 6.085 Å, b = 12.140 Å, c = 6.236 Å and β = 97.06° (Iglesias and Steinfink, Acta Crystallographica B 29, 1480, 1973; COD 2106986). The relaxed volume is 1.2% larger. In the measured cell, the relaxed fractional coordinates put every atom within 0.08 Å of its measured place."], "notes_on_the_results": {"notes": ["Relaxed BaSnS₂: space group P2_1/c, 16 atoms in the primitive cell, 28.91 Å³ per atom, 4.60 g/cm³", "Neighbours: Ba has 6 S at 3.13 to 3.19 Å. Sn has 3 S (1 at 2.55, 1 at 2.60 and 1 at 2.61 Å) [SnS₃ trigonal pyramid]. S1 has 1 Sn at 2.55 Å and 4 Ba at 3.13 to 3.17 Å. S2 has 2 Sn at 2.60 and 2.61 Å (110° apart) and 2 Ba at 3.14 and 3.19 Å.", "Elemental S couldn't be calculated in AM05, so there is no formation energy.", "Magnetism: no moments survive from a start with parallel spins.", "Band gap (AM05): 1.61 eV, indirect, from a point near k = (0.46, 0, −0.36) to the zone-boundary point k = (0.5, 0, 0). The least direct gap is 1.74 eV, at a point near k = (0.46, 0, −0.36). Here k is in the reciprocal axes of the conventional cell."]}, "run_times": {"this_calculation": ["VASP, AM05 single point, 2 runs (16 atoms): 74 s (48 k-points) and 84 s (12 k-points, spin-polarised, light settings) on 32 vCPUs.", "The learned potential PET-OMat, finite-difference Hessian to precondition DFT's relaxation, 2 runs (16 atoms): 10 s each on 4 vCPUs (AMD EPYC).", "VASP, AM05 relaxation, 2 runs (16 atoms): 2.4 min (12 k-points, 4 steps) and 3.3 min (48 k-points, 3 steps) on 32 vCPUs.", "VASP, AM05 single point with band energies (16 atoms, 20 k-points, bands at 157 k-points): 6.8 min on 32 vCPUs (Intel Xeon).", "Together these used 8.1 vCPU-hours."]}}